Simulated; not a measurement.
{"formula": "Ho", "space_group": "P6_3/mmc", "property": "relaxed structure and ground state", "method": {"name": "SCAN", "program": "VASP 6.6.1", "in_general": "The crystal is relaxed with density functional theory in VASP, a plane-wave PAW code, using SCAN, a meta-GGA functional, with spin. DFT starts from a learned potential's guess (PET-MAD or PET-OMat) where that lies near the starting structure, and from the starting structure too where the guess goes far. A few collinear magnetic orders are tried wherever a moment survives, and the relaxation keeps the starting symmetry unless such an order lowers it. All this is at 0 K, for perfectly ordered crystals, without zero-point energy, spin–orbit coupling, a Hubbard U or long-range dispersion forces. VASP gives the energies, forces and stresses, and our own optimiser moves the atoms and the cell, with the stress corrected for the finite cutoff.", "caveats": ["Holding 4f in the core can leave false steps in formation energy against La and Lu, which keep it in the valence. We haven't measured them in SCAN. A frozen 4f shell overstates the lanthanides' contraction. In our r²SCAN tests against measured cells, insulators' volumes were typically 2% too large with Pr or Nd and 1 to 2% too small with Dy to Tm, against 0.5% too large with Y, La or Lu.", "Our PAW files hold the 4f electrons of Ho in the core, as those of a trivalent ion, so its 4f moments and levels are left out unless a method treats that shell by name."]}, "notes": ["Ho is calculated as trivalent, with its 4f electrons held in the core, so their moment and levels are left out.", "Holding 4f in the core can leave false steps in formation energy against La and Lu, which keep it in the valence. We haven't measured them in SCAN. A frozen 4f shell overstates the lanthanides' contraction. In our r²SCAN tests against measured cells, insulators' volumes were typically 2% too large with Pr or Nd and 1 to 2% too small with Dy to Tm, against 0.5% too large with Y, La or Lu."], "structure": {"cell": {"a": 3.564, "c": 5.538}, "sites": [["Ho", "2c", "1/3", "2/3", 0.25]], "relaxed_in": "SCAN", "starting_structure": "a measured one from the Crystallography Open Database", "before_relaxation": {"space_group": "P6_3/mmc", "cell": {"a": 3.577, "c": 5.616}, "sites": [["Ho", "2c", "1/3", "2/3", 0.25]]}}, "values": {"volume_Å3_per_atom": 30.46, "density_g_per_cm3": 8.99, "formation_energy_eV_per_atom": 0.0, "band_gap_eV": 0.0, "magnetic_order_without_4f_moments": "ferromagnetic", "net_spin_moment_without_4f_moments_μB_per_formula_unit": 0.22, "largest_atomic_spin_moment_without_4f_moments_μB": 0.12}, "measured": ["Measured at an unlisted temperature: a = 3.577 Å and c = 5.616 Å (Spedding et al., Acta Crystallographica, 1956; COD 9010994). The relaxed volume is 2.1% smaller."], "notes_on_the_results": {"notes": ["Relaxed Ho: space group P6_3/mmc, 2 atoms in the primitive cell, 30.46 Å³ per atom, 8.99 g/cm³", "Neighbours: Ho has 12 Ho (6 at 3.45 and 6 at 3.56 Å) [anticuboctahedron].", "Formation energy: 0.000 eV per atom, from hcp Ho (space group P6_3/mmc, with weak ferromagnetic 5d moments in SCAN).", "Magnetism: undecided, since the lowest states are too close to rank with confidence. The results here are for one of them, which is ferromagnetic, with a net moment of 0.22 μB per formula unit (μ₀M = 0.085 T). The moments within atomic spheres, whose radii are about 0.4 of each atom's shortest bond and so grow with it, are Ho 0.12 μB. DFT often gives a metal weak moments that the real one lacks, so these may not be real. Ho's 4f moment is left out, since its 4f electrons are held in the core.", "This is the lowest state found from five collinear starts. On the structure relaxed from parallel spins, rougher runs with fewer k-points give the states these energies in meV per Ho: parallel, 0; no moments, +7.3. With each relaxed and with the full k-points, the best other state lies 3.0 meV per Ho higher.", "Band gap (SCAN): none, so it is a metal. The density of states at the Fermi level, averaged over about 0.1 eV, is 1.79 per eV per atom. Its spin polarisation is 10%, in favour of the majority spin."]}, "run_times": {"this_calculation": ["VASP, SCAN single point, 7 runs (light settings): from 19 s (2 atoms, 847 k-points) to 4.1 min (4 atoms, 378 k-points, spin-polarised) on 4 vCPUs, summing to 12 min.", "The learned potential PET-OMat, finite-difference Hessian to precondition DFT's relaxation, 3 runs (2 atoms): 10 to 13 s each on 4 vCPUs, summing to 35 s.", "VASP, SCAN relaxation, 2 runs (2 atoms): 2.9 min (847 k-points, spin-polarised, 3 steps) and 3.1 min (2,250 k-points, 4 steps) on 4 vCPUs (Intel Xeon).", "VASP, SCAN relaxation (2 atoms, 2,250 k-points, spin-polarised, 3 steps): 5.2 min on 16 vCPUs (AMD EPYC).", "VASP, SCAN single point with band energies (2 atoms, 2,250 k-points, bands at 174 k-points, spin-polarised): 2.8 min on 16 vCPUs (AMD EPYC).", "Together these used 3.4 vCPU-hours."]}}